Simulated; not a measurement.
{"material": "amorphous Ba₀.₇Nb₀.₃O₁.₄₅ on GaN", "family": "amorphous insulators on GaN and silicon carbide", "design": {"channel": "GaN", "host": "Ba", "guest": "Nb", "share": 0.3, "nitrogen": 0}, "what": "one periodic stack of amorphous Ba₀.₇Nb₀.₃O₁.₄₅ and GaN(0001), with two interfaces", "formula": "Ba28Ga120Nb12H18N120O67", "method": "Quenched from the melt with the learned potential PET-MAD, and partly relaxed in r²SCAN with the channel's inner planes held. The barriers use this stack's line-up, HSE06 edges for the channel, and dielectric-dependent PBE0 edges for the vibrating glass. The channel is two mirrored halves, whose backs are capped with hydrogen and face each other across a gap.", "check_against_measurements": {"summary": "Barriers for holes were compared with 18 photoemission values from three groups, mostly of simple oxides on GaN. A change of insulator within one group's values was 0.63 eV off, against 1.03 eV for predicting no change, but among the metal oxides alone it was hardly better than predicting no change. Barriers for electrons failed the same check (1.6 eV off, no better than no change), and oxynitrides, the interface's own dipole and the other properties are unchecked.", "properties": {"barrier for holes": {"bar": "missed, with an error in a change of 0.63 eV, where 0.5 was allowed and predicting no change gives 1.03", "least_change_taken_as_resolved": "0.65 eV"}}, "failed": {"barrier for electrons": "an error in a change of 1.63 eV, against a bar of 0.50 and 1.60 for predicting no change"}}, "known_limit": "Against 12 measured cases on GaN and SiC, ten of this method's conduction edges were within about 0.8 eV, as often high as low. MgO's was about 3 eV too low, and that of an oxide of Al and Ti 1.5 eV too high. So a change in the barrier for electrons between insulators was no better than predicting none.", "caveats": ["By our own rule, a cell is partly crystallised if its cations' strongest Bragg peak is over half a perfect crystal's. Glassy ones have 0.15 to 0.4 of it, and some lie between.", "The hybrid's gaps of these glasses can miss those of real films by about 2 eV either way. Silica's is 9.9 eV against a measured 8.9 (Afanas'ev and Stesmans, 2000), and MgO's barriers on GaN are 2.3 eV for holes and 0.1 for electrons, against a measured 1.2 and 2.8 (Supardan and colleagues, 2019)."], "quench_ps": 13.8, "partly_crystallised": false, "strongest_bragg_peak_of_the_cations": 0.314, "barriers_ev": {"electrons": 1.34, "holes": 0.583}, "r2scan_gap_at_one_k_point_ev": 1.868, "largest_force_left_ev_angstrom": 0.255, "structure_from_learned_potential": {"lattice_angstrom": [[9.567, 5.524, 0.0], [-9.567, 5.524, 0.0], [0.0, 0.0, 52.62]], "sites_fractional": [["Ga", 0.0061, 0.5023, 0.5371], ["Ga", 0.1615, 0.8301, 0.5361], ["Ga", 0.9793, 0.9849, 0.5297], ["Ga", 0.1698, 0.3291, 0.5373], ["Ga", 0.3377, 0.671, 0.5353], ["Ga", 0.3327, 0.1591, 0.5361], ["Ga", 0.5047, 0.5095, 0.5357], ["Ga", 0.6887, 0.8394, 0.5317], ["Ga", 0.5138, 0.9994, 0.5359], ["Ga", 0.6631, 0.339, 0.5352], ["Ga", 0.8356, 0.6696, 0.524], ["Ga", 0.8347, 0.175, 0.5243], ["N", 0.1669, 0.6669, 0.5223], ["N", 0.3387, 0.9936, 0.5233], ["N", 0.1594, 0.1559, 0.5231], ["N", 0.3323, 0.4988, 0.5229], ["N", 0.5128, 0.8333, 0.5221], ["N", 0.4948, 0.3346, 0.5226], ["N", 0.6677, 0.6666, 0.5188], ["N", 0.8326, 0.0104, 0.5168], ["N", 0.6664, 0.1744, 0.5208], ["N", 0.8375, 0.501, 0.5218], ["N", 0.0038, 0.8343, 0.5185], ["N", 0.0072, 0.3386, 0.522], ["Ga", 0.167, 0.6672, 0.4852], ["Ga", 0.3339, 0.9989, 0.4855], ["Ga", 0.1673, 0.1668, 0.4851], ["Ga", 0.3334, 0.5002, 0.4854], ["Ga", 0.5008, 0.8332, 0.4848], ["Ga", 0.4984, 0.3336, 0.4852], ["Ga", 0.6636, 0.6657, 0.4822], ["Ga", 0.8328, 0.9996, 0.4809], ["Ga", 0.6629, 0.1667, 0.4833], ["Ga", 0.8341, 0.4968, 0.4837], ["Ga", 0.0036, 0.8352, 0.482], ["Ga", 0.0052, 0.3376, 0.4838], ["N", 0.0, 0.5, 0.4717], ["N", 0.1667, 0.8333, 0.4717], ["N", 0.0, 0.0, 0.4717], ["N", 0.1667, 0.3333, 0.4717], ["N", 0.3333, 0.6667, 0.4717], ["N", 0.3333, 0.1667, 0.4717], ["N", 0.5, 0.5, 0.4717], ["N", 0.6667, 0.8333, 0.4717], ["N", 0.5, 0.0, 0.4717], ["N", 0.6667, 0.3333, 0.4717], ["N", 0.8333, 0.6667, 0.4717], ["N", 0.8333, 0.1667, 0.4717], ["Ga", 0.0, 0.5, 0.4345], ["Ga", 0.1667, 0.8333, 0.4345], ["Ga", 0.0, 0.0, 0.4345], ["Ga", 0.1667, 0.3333, 0.4345], ["Ga", 0.3333, 0.6667, 0.4345], ["Ga", 0.3333, 0.1667, 0.4345], ["Ga", 0.5, 0.5, 0.4345], ["Ga", 0.6667, 0.8333, 0.4345], ["Ga", 0.5, 0.0, 0.4345], ["Ga", 0.6667, 0.3333, 0.4345], ["Ga", 0.8333, 0.6667, 0.4345], ["Ga", 0.8333, 0.1667, 0.4345], ["N", 0.1667, 0.6667, 0.4223], ["N", 0.3333, 1.0, 0.4223], ["N", 0.1667, 0.1667, 0.4223], ["N", 0.3333, 0.5, 0.4223], ["N", 0.5, 0.8333, 0.4223], ["N", 0.5, 0.3333, 0.4223], ["N", 0.6667, 0.6667, 0.4223], ["N", 0.8333, 1.0, 0.4223], ["N", 0.6667, 0.1667, 0.4223], ["N", 0.8333, 0.5, 0.4223], ["N", 0.0, 0.8333, 0.4223], ["N", 1.0, 0.3333, 0.4223], ["Ga", 0.1667, 0.6667, 0.3851], ["Ga", 0.3333, 1.0, 0.3851], ["Ga", 0.1667, 0.1667, 0.3851], ["Ga", 0.3333, 0.5, 0.3851], ["Ga", 0.5, 0.8333, 0.3851], ["Ga", 0.5, 0.3333, 0.3851], ["Ga", 0.6667, 0.6667, 0.3851], ["Ga", 0.8333, 1.0, 0.3851], ["Ga", 0.6667, 0.1667, 0.3851], ["Ga", 0.8333, 0.5, 0.3851], ["Ga", 0.0, 0.8333, 0.3851], ["Ga", 1.0, 0.3333, 0.3851], ["N", 0.0, 0.5, 0.373], ["N", 0.1667, 0.8333, 0.373], ["N", 0.0, 0.0, 0.373], ["N", 0.1667, 0.3333, 0.373], ["N", 0.3333, 0.6667, 0.373], ["N", 0.3333, 0.1667, 0.373], ["N", 0.5, 0.5, 0.373], ["N", 0.6667, 0.8333, 0.373], ["N", 0.5, 0.0, 0.373], ["N", 0.6667, 0.3333, 0.373], ["N", 0.8333, 0.6667, 0.373], ["N", 0.8333, 0.1667, 0.373], ["Ga", 0.0, 0.5, 0.3358], ["Ga", 0.1667, 0.8333, 0.3358], ["Ga", 0.0, 0.0, 0.3358], ["Ga", 0.1667, 0.3333, 0.3358], ["Ga", 0.3333, 0.6667, 0.3358], ["Ga", 0.3333, 0.1667, 0.3358], ["Ga", 0.5, 0.5, 0.3358], ["Ga", 0.6667, 0.8333, 0.3358], ["Ga", 0.5, 0.0, 0.3358], ["Ga", 0.6667, 0.3333, 0.3358], ["Ga", 0.8333, 0.6667, 0.3358], ["Ga", 0.8333, 0.1667, 0.3358], ["N", 0.1667, 0.6667, 0.3236], ["N", 0.3333, 1.0, 0.3236], ["N", 0.1667, 0.1667, 0.3236], ["N", 0.3333, 0.5, 0.3236], ["N", 0.5, 0.8333, 0.3236], ["N", 0.5, 0.3333, 0.3236], ["N", 0.6667, 0.6667, 0.3236], ["N", 0.8333, 1.0, 0.3236], ["N", 0.6667, 0.1667, 0.3236], ["N", 0.8333, 0.5, 0.3236], ["N", 0.0, 0.8333, 0.3236], ["N", 1.0, 0.3333, 0.3236], ["H", 0.3333, 1.0, 0.3042], ["H", 0.1667, 0.1667, 0.3042], ["H", 0.3333, 0.5, 0.3042], ["H", 0.5, 0.8333, 0.3042], ["H", 0.6667, 0.6667, 0.3042], ["H", 0.6667, 0.1667, 0.3042], ["H", 0.8333, 0.5, 0.3042], ["H", 0.0, 0.8333, 0.3042], ["H", 1.0, 0.3333, 0.3042], ["Ga", 0.003, 0.5056, 0.998], ["Ga", 0.1573, 0.8298, 0.0017], ["Ga", 0.9958, 0.9976, 0.0064], ["Ga", 0.1804, 0.3357, 0.9955], ["Ga", 0.3356, 0.6727, 0.9993], ["Ga", 0.3471, 0.1663, 0.004], ["Ga", 0.5155, 0.5062, 0.0022], ["Ga", 0.6641, 0.8349, 0.9967], ["Ga", 0.4996, 0.023, 0.001], ["Ga", 0.6489, 0.3339, 0.9978], ["Ga", 0.807, 0.6433, 0.0026], ["Ga", 0.8359, 0.1741, 0.9965], ["N", 0.1677, 0.6684, 0.0125], ["N", 0.3224, 0.9903, 0.0146], ["N", 0.1701, 0.1626, 0.0111], ["N", 0.3422, 0.5068, 0.0103], ["N", 0.5012, 0.8467, 0.0097], ["N", 0.4955, 0.3376, 0.0156], ["N", 0.6656, 0.6788, 0.0146], ["N", 0.8311, 0.0036, 0.0109], ["N", 0.6745, 0.177, 0.0119], ["N", 0.8321, 0.4917, 0.0123], ["N", 0.9847, 0.8224, 0.0114], ["N", 0.0108, 0.3376, 0.0092], ["Ga", 0.1667, 0.6658, 0.0492], ["Ga", 0.3326, 0.9981, 0.0508], ["Ga", 0.1686, 0.1688, 0.0496], ["Ga", 0.3343, 0.5008, 0.0484], ["Ga", 0.5003, 0.8351, 0.0481], ["Ga", 0.5013, 0.3347, 0.0512], ["Ga", 0.6664, 0.6688, 0.0505], ["Ga", 0.8297, 0.0004, 0.049], ["Ga", 0.6688, 0.169, 0.0488], ["Ga", 0.8335, 0.4973, 0.0491], ["Ga", 0.9981, 0.8305, 0.05], ["Ga", 0.0015, 0.334, 0.0474], ["N", 0.0, 0.5, 0.0615], ["N", 0.1667, 0.8333, 0.0615], ["N", 0.0, 0.0, 0.0615], ["N", 0.1667, 0.3333, 0.0615], ["N", 0.3333, 0.6667, 0.0615], ["N", 0.3333, 0.1667, 0.0615], ["N", 0.5, 0.5, 0.0615], ["N", 0.6667, 0.8333, 0.0615], ["N", 0.5, 0.0, 0.0615], ["N", 0.6667, 0.3333, 0.0615], ["N", 0.8333, 0.6667, 0.0615], ["N", 0.8333, 0.1667, 0.0615], ["Ga", 0.0, 0.5, 0.0987], ["Ga", 0.1667, 0.8333, 0.0987], ["Ga", 0.0, 0.0, 0.0987], ["Ga", 0.1667, 0.3333, 0.0987], ["Ga", 0.3333, 0.6667, 0.0987], ["Ga", 0.3333, 0.1667, 0.0987], ["Ga", 0.5, 0.5, 0.0987], ["Ga", 0.6667, 0.8333, 0.0987], ["Ga", 0.5, 0.0, 0.0987], ["Ga", 0.6667, 0.3333, 0.0987], ["Ga", 0.8333, 0.6667, 0.0987], ["Ga", 0.8333, 0.1667, 0.0987], ["N", 0.1667, 0.6667, 0.1109], ["N", 0.3333, 1.0, 0.1109], ["N", 0.1667, 0.1667, 0.1109], ["N", 0.3333, 0.5, 0.1109], ["N", 0.5, 0.8333, 0.1109], ["N", 0.5, 0.3333, 0.1109], ["N", 0.6667, 0.6667, 0.1109], ["N", 0.8333, 1.0, 0.1109], ["N", 0.6667, 0.1667, 0.1109], ["N", 0.8333, 0.5, 0.1109], ["N", 0.0, 0.8333, 0.1109], ["N", 1.0, 0.3333, 0.1109], ["Ga", 0.1667, 0.6667, 0.1481], ["Ga", 0.3333, 1.0, 0.1481], ["Ga", 0.1667, 0.1667, 0.1481], ["Ga", 0.3333, 0.5, 0.1481], ["Ga", 0.5, 0.8333, 0.1481], ["Ga", 0.5, 0.3333, 0.1481], ["Ga", 0.6667, 0.6667, 0.1481], ["Ga", 0.8333, 1.0, 0.1481], ["Ga", 0.6667, 0.1667, 0.1481], ["Ga", 0.8333, 0.5, 0.1481], ["Ga", 0.0, 0.8333, 0.1481], ["Ga", 1.0, 0.3333, 0.1481], ["N", 0.0, 0.5, 0.1602], ["N", 0.1667, 0.8333, 0.1602], ["N", 0.0, 0.0, 0.1602], ["N", 0.1667, 0.3333, 0.1602], ["N", 0.3333, 0.6667, 0.1602], ["N", 0.3333, 0.1667, 0.1602], ["N", 0.5, 0.5, 0.1602], ["N", 0.6667, 0.8333, 0.1602], ["N", 0.5, 0.0, 0.1602], ["N", 0.6667, 0.3333, 0.1602], ["N", 0.8333, 0.6667, 0.1602], ["N", 0.8333, 0.1667, 0.1602], ["Ga", 0.0, 0.5, 0.1974], ["Ga", 0.1667, 0.8333, 0.1974], ["Ga", 0.0, 0.0, 0.1974], ["Ga", 0.1667, 0.3333, 0.1974], ["Ga", 0.3333, 0.6667, 0.1974], ["Ga", 0.3333, 0.1667, 0.1974], ["Ga", 0.5, 0.5, 0.1974], ["Ga", 0.6667, 0.8333, 0.1974], ["Ga", 0.5, 0.0, 0.1974], ["Ga", 0.6667, 0.3333, 0.1974], ["Ga", 0.8333, 0.6667, 0.1974], ["Ga", 0.8333, 0.1667, 0.1974], ["N", 0.1667, 0.6667, 0.2096], ["N", 0.3333, 1.0, 0.2096], ["N", 0.1667, 0.1667, 0.2096], ["N", 0.3333, 0.5, 0.2096], ["N", 0.5, 0.8333, 0.2096], ["N", 0.5, 0.3333, 0.2096], ["N", 0.6667, 0.6667, 0.2096], ["N", 0.8333, 1.0, 0.2096], ["N", 0.6667, 0.1667, 0.2096], ["N", 0.8333, 0.5, 0.2096], ["N", 0.0, 0.8333, 0.2096], ["N", 1.0, 0.3333, 0.2096], ["H", 0.3333, 1.0, 0.229], ["H", 0.1667, 0.1667, 0.229], ["H", 0.3333, 0.5, 0.229], ["H", 0.5, 0.8333, 0.229], ["H", 0.6667, 0.6667, 0.229], ["H", 0.6667, 0.1667, 0.229], ["H", 0.8333, 0.5, 0.229], ["H", 0.0, 0.8333, 0.229], ["H", 1.0, 0.3333, 0.229], ["O", 0.8535, 0.0465, 0.61], ["Ba", 0.3208, 0.5189, 0.7991], ["Ba", 0.6513, 0.9744, 0.9316], ["O", 0.3742, 0.9158, 0.9355], ["Ba", 0.9625, 0.1023, 0.8119], ["O", 0.5504, 0.5715, 0.5685], ["O", 0.6101, 0.6215, 0.8187], ["O", 0.815, 0.4444, 0.9094], ["O", 0.0342, 0.9763, 0.6348], ["Nb", 0.6206, 0.3728, 0.8985], ["O", 0.9648, 0.1438, 0.6665], ["O", 0.34, 0.453, 0.7524], ["O", 0.4028, 0.7712, 0.6227], ["O", 0.4619, 0.7463, 0.8983], ["Nb", 0.9847, 0.9716, 0.8827], ["Ba", 0.2874, 0.2998, 0.8715], ["O", 0.1568, 0.6401, 0.7941], ["Ba", 0.2558, 0.1936, 0.6646], ["O", 0.5018, 0.6158, 0.7126], ["O", 0.1543, 0.2689, 0.7036], ["O", 0.741, 0.0702, 0.7011], ["Ba", 0.9062, 0.7405, 0.7523], ["O", 0.9354, 0.0444, 0.7293], ["Ba", 0.6147, 0.568, 0.6707], ["Nb", 0.5381, 0.5163, 0.7396], ["O", 0.2685, 0.0608, 0.8493], ["O", 0.8216, 0.1687, 0.9624], ["O", 0.3721, 0.5568, 0.8548], ["O", 0.6134, 0.3188, 0.6776], ["Ba", 0.6966, 0.3037, 0.7229], ["O", 0.714, 0.5635, 0.722], ["Nb", 0.3039, 0.621, 0.8802], ["O", 0.8385, 0.8815, 0.5569], ["O", 0.4332, 0.3238, 0.9116], ["O", 0.6329, 0.628, 0.7678], ["Nb", 0.2218, 0.7539, 0.947], ["Ba", 0.6553, 0.8881, 0.7355], ["O", 0.725, 0.8351, 0.6514], ["O", 0.8328, 0.9378, 0.9022], ["O", 0.572, 0.1827, 0.9007], ["O", 0.3121, 0.6657, 0.9637], ["Ba", 0.454, 0.5487, 0.9383], ["Ba", 0.65, 0.6961, 0.8677], ["O", 0.4596, 0.1484, 0.8039], ["Ba", 0.9904, 0.3722, 0.9332], ["O", 0.1828, 0.847, 0.7433], ["Ba", 0.3418, 0.9272, 0.594], ["Ba", 0.3496, 0.8934, 0.7842], ["O", 0.3041, 0.298, 0.8191], ["O", 0.5127, 0.7919, 0.7857], ["O", 0.1621, 0.3104, 0.5718], ["Nb", 0.2934, 0.1261, 0.8165], ["Ba", 0.7841, 0.2293, 0.5907], ["O", 0.3445, 0.7031, 0.569], ["Ba", 0.2209, 0.1776, 0.7427], ["Ba", 0.6396, 0.4173, 0.8063], ["O", 0.6497, 0.7933, 0.9633], ["Ba", 0.227, 0.5188, 0.7169], ["O", 0.1532, 0.0185, 0.7937], ["Ba", 0.5153, 0.8907, 0.6614], ["Ba", 0.4633, 0.3554, 0.5965], ["O", 0.6584, 0.5689, 0.9102], ["Ba", 0.2952, 0.1351, 0.9426], ["Nb", 0.3252, 0.9274, 0.7194], ["O", 0.1427, 0.0219, 0.9028], ["O", 0.9275, 0.8005, 0.8672], ["Nb", 0.6652, 0.7875, 0.8005], ["O", 0.3289, 0.7935, 0.6988], ["O", 0.885, 0.4618, 0.8235], ["O", 0.0156, 0.5585, 0.9645], ["O", 0.101, 0.8197, 0.5689], ["O", 0.5771, 0.0147, 0.5688], ["O", 0.4844, 0.9989, 0.74], ["Ba", 0.9483, 0.5821, 0.8675], ["O", 0.4364, 0.1418, 0.6326], ["O", 0.3229, 0.1372, 0.5704], ["Nb", 0.6166, 0.2563, 0.645], ["O", 0.4958, 0.33, 0.7438], ["O", 0.6586, 0.5069, 0.9776], ["O", 0.6957, 0.1447, 0.6414], ["O", 0.0277, 0.1165, 0.8602], ["Nb", 0.8845, 0.0005, 0.6421], ["Ba", 0.8624, 0.6613, 0.9373], ["O", 0.1497, 0.8529, 0.9664], ["O", 0.625, 0.4174, 0.8643], ["O", 0.8258, 0.8909, 0.7807], ["O", 0.3094, 0.0668, 0.7035], ["O", 0.6758, 0.3611, 0.5691], ["O", 0.4161, 0.4184, 0.6431], ["O", 0.0265, 0.3412, 0.7914], ["O", 0.7153, 0.4104, 0.6235], ["O", 0.2029, 0.4593, 0.8995], ["O", 0.4822, 0.1654, 0.9788], ["Ba", 0.3464, 0.9625, 0.8858], ["O", 0.9525, 0.3309, 0.7182], ["Nb", 0.9415, 0.1705, 0.7047], ["Ba", 0.5925, 0.7999, 0.592], ["Ba", 0.8558, 0.6023, 0.5861], ["O", 0.217, 0.7075, 0.8647], ["O", 0.8598, 0.489, 0.7701], ["O", 0.7228, 0.9053, 0.8282], ["Nb", 0.9822, 0.4815, 0.7937], ["Ba", 0.0725, 0.0468, 0.5859], ["Ba", 0.2154, 0.5252, 0.6004], ["O", 0.1267, 0.6832, 0.9174], ["O", 0.9887, 0.4824, 0.5718], ["O", 0.2321, 0.325, 0.9633]]}, "structure_after_r2scan": {"lattice_angstrom": [[9.567, 5.524, 0.0], [-9.567, 5.524, 0.0], [0.0, 0.0, 52.62]], "sites_fractional": [["Ga", 0.0024, 0.5005, 0.537], ["Ga", 0.1586, 0.8271, 0.5356], ["Ga", 0.9797, 0.9845, 0.5296], ["Ga", 0.1677, 0.3264, 0.537], ["Ga", 0.3349, 0.6674, 0.5348], ["Ga", 0.3307, 0.1564, 0.5357], ["Ga", 0.5038, 0.5068, 0.5357], ["Ga", 0.6863, 0.8374, 0.5316], ["Ga", 0.5109, 0.997, 0.5356], ["Ga", 0.661, 0.3365, 0.5354], ["Ga", 0.8349, 0.6727, 0.526], ["Ga", 0.8338, 0.1739, 0.5247], ["N", 0.1647, 0.6644, 0.5221], ["N", 0.3367, 0.991, 0.523], ["N", 0.1587, 0.1549, 0.5227], ["N", 0.3315, 0.4963, 0.5227], ["N", 0.5106, 0.8313, 0.5219], ["N", 0.4934, 0.3321, 0.5225], ["N", 0.6659, 0.6652, 0.5188], ["N", 0.8314, 0.0089, 0.5171], ["N", 0.6652, 0.1723, 0.5209], ["N", 0.8347, 0.5018, 0.5222], ["N", 0.0032, 0.834, 0.5182], ["N", 0.0058, 0.3376, 0.5219], ["Ga", 0.1665, 0.6668, 0.4852], ["Ga", 0.3335, 0.9983, 0.4855], ["Ga", 0.1671, 0.1665, 0.4851], ["Ga", 0.3334, 0.4997, 0.4854], ["Ga", 0.5006, 0.8329, 0.4848], ["Ga", 0.4982, 0.3334, 0.4853], ["Ga", 0.6641, 0.6654, 0.4825], ["Ga", 0.8328, 0.9997, 0.4811], ["Ga", 0.6629, 0.1668, 0.4835], ["Ga", 0.8339, 0.498, 0.4843], ["Ga", 0.0028, 0.8344, 0.4821], ["Ga", 0.005, 0.3376, 0.484], ["N", 0.0, 0.5, 0.4717], ["N", 0.1667, 0.8333, 0.4717], ["N", 0.0, 0.0, 0.4717], ["N", 0.1667, 0.3333, 0.4717], ["N", 0.3333, 0.6667, 0.4717], ["N", 0.3333, 0.1667, 0.4717], ["N", 0.5, 0.5, 0.4717], ["N", 0.6667, 0.8333, 0.4717], ["N", 0.5, 0.0, 0.4717], ["N", 0.6667, 0.3333, 0.4717], ["N", 0.8333, 0.6667, 0.4717], ["N", 0.8333, 0.1667, 0.4717], ["Ga", 0.0, 0.5, 0.4345], ["Ga", 0.1667, 0.8333, 0.4345], ["Ga", 0.0, 0.0, 0.4345], ["Ga", 0.1667, 0.3333, 0.4345], ["Ga", 0.3333, 0.6667, 0.4345], ["Ga", 0.3333, 0.1667, 0.4345], ["Ga", 0.5, 0.5, 0.4345], ["Ga", 0.6667, 0.8333, 0.4345], ["Ga", 0.5, 0.0, 0.4345], ["Ga", 0.6667, 0.3333, 0.4345], ["Ga", 0.8333, 0.6667, 0.4345], ["Ga", 0.8333, 0.1667, 0.4345], ["N", 0.1667, 0.6667, 0.4223], ["N", 0.3333, 1.0, 0.4223], ["N", 0.1667, 0.1667, 0.4223], ["N", 0.3333, 0.5, 0.4223], ["N", 0.5, 0.8333, 0.4223], ["N", 0.5, 0.3333, 0.4223], ["N", 0.6667, 0.6667, 0.4223], ["N", 0.8333, 1.0, 0.4223], ["N", 0.6667, 0.1667, 0.4223], ["N", 0.8333, 0.5, 0.4223], ["N", 0.0, 0.8333, 0.4223], ["N", 1.0, 0.3333, 0.4223], ["Ga", 0.1667, 0.6667, 0.3851], ["Ga", 0.3333, 1.0, 0.3851], ["Ga", 0.1667, 0.1667, 0.3851], ["Ga", 0.3333, 0.5, 0.3851], ["Ga", 0.5, 0.8333, 0.3851], ["Ga", 0.5, 0.3333, 0.3851], ["Ga", 0.6667, 0.6667, 0.3851], ["Ga", 0.8333, 1.0, 0.3851], ["Ga", 0.6667, 0.1667, 0.3851], ["Ga", 0.8333, 0.5, 0.3851], ["Ga", 0.0, 0.8333, 0.3851], ["Ga", 1.0, 0.3333, 0.3851], ["N", 0.0, 0.5, 0.373], ["N", 0.1667, 0.8333, 0.373], ["N", 0.0, 0.0, 0.373], ["N", 0.1667, 0.3333, 0.373], ["N", 0.3333, 0.6667, 0.373], ["N", 0.3333, 0.1667, 0.373], ["N", 0.5, 0.5, 0.373], ["N", 0.6667, 0.8333, 0.373], ["N", 0.5, 0.0, 0.373], ["N", 0.6667, 0.3333, 0.373], ["N", 0.8333, 0.6667, 0.373], ["N", 0.8333, 0.1667, 0.373], ["Ga", 0.0, 0.5, 0.3358], ["Ga", 0.1667, 0.8333, 0.3358], ["Ga", 0.0, 0.0, 0.3358], ["Ga", 0.1667, 0.3333, 0.3358], ["Ga", 0.3333, 0.6667, 0.3358], ["Ga", 0.3333, 0.1667, 0.3358], ["Ga", 0.5, 0.5, 0.3358], ["Ga", 0.6667, 0.8333, 0.3358], ["Ga", 0.5, 0.0, 0.3358], ["Ga", 0.6667, 0.3333, 0.3358], ["Ga", 0.8333, 0.6667, 0.3358], ["Ga", 0.8333, 0.1667, 0.3358], ["N", 0.1667, 0.6667, 0.3236], ["N", 0.3333, 1.0, 0.3236], ["N", 0.1667, 0.1667, 0.3236], ["N", 0.3333, 0.5, 0.3236], ["N", 0.5, 0.8333, 0.3236], ["N", 0.5, 0.3333, 0.3236], ["N", 0.6667, 0.6667, 0.3236], ["N", 0.8333, 1.0, 0.3236], ["N", 0.6667, 0.1667, 0.3236], ["N", 0.8333, 0.5, 0.3236], ["N", 0.0, 0.8333, 0.3236], ["N", 1.0, 0.3333, 0.3236], ["H", 0.3333, 1.0, 0.3042], ["H", 0.1667, 0.1667, 0.3042], ["H", 0.3333, 0.5, 0.3042], ["H", 0.5, 0.8333, 0.3042], ["H", 0.6667, 0.6667, 0.3042], ["H", 0.6667, 0.1667, 0.3042], ["H", 0.8333, 0.5, 0.3042], ["H", 0.0, 0.8333, 0.3042], ["H", 1.0, 0.3333, 0.3042], ["Ga", 0.0045, 0.5025, 0.9983], ["Ga", 0.158, 0.8315, 0.0008], ["Ga", 0.9929, 0.9945, 0.0068], ["Ga", 0.1857, 0.3297, 0.9982], ["Ga", 0.3346, 0.6711, 0.9994], ["Ga", 0.3421, 0.179, 0.9994], ["Ga", 0.5137, 0.5028, 0.001], ["Ga", 0.6641, 0.8307, 0.9972], ["Ga", 0.4981, 0.0263, 0.0004], ["Ga", 0.6492, 0.3321, 0.9976], ["Ga", 0.8071, 0.6414, 0.0022], ["Ga", 0.8325, 0.1694, 0.9964], ["N", 0.1679, 0.6694, 0.0123], ["N", 0.3207, 0.9989, 0.0128], ["N", 0.1631, 0.1573, 0.0133], ["N", 0.3423, 0.5072, 0.0109], ["N", 0.5007, 0.8468, 0.0091], ["N", 0.496, 0.3365, 0.015], ["N", 0.664, 0.6743, 0.0145], ["N", 0.8285, 0.0006, 0.0111], ["N", 0.6742, 0.1762, 0.0122], ["N", 0.8337, 0.4904, 0.0121], ["N", 0.9841, 0.8204, 0.0113], ["N", 0.0112, 0.3338, 0.0088], ["Ga", 0.1667, 0.6663, 0.0491], ["Ga", 0.3321, 0.0001, 0.0494], ["Ga", 0.1685, 0.1674, 0.0502], ["Ga", 0.3353, 0.5013, 0.0486], ["Ga", 0.5005, 0.8358, 0.0478], ["Ga", 0.5003, 0.3337, 0.0505], ["Ga", 0.6658, 0.6678, 0.0504], ["Ga", 0.8296, 0.0003, 0.0491], ["Ga", 0.6686, 0.1691, 0.0488], ["Ga", 0.8332, 0.4969, 0.049], ["Ga", 0.998, 0.8299, 0.0498], ["Ga", 0.0016, 0.333, 0.0473], ["N", 0.0, 0.5, 0.0615], ["N", 0.1667, 0.8333, 0.0615], ["N", 0.0, 0.0, 0.0615], ["N", 0.1667, 0.3333, 0.0615], ["N", 0.3333, 0.6667, 0.0615], ["N", 0.3333, 0.1667, 0.0615], ["N", 0.5, 0.5, 0.0615], ["N", 0.6667, 0.8333, 0.0615], ["N", 0.5, 0.0, 0.0615], ["N", 0.6667, 0.3333, 0.0615], ["N", 0.8333, 0.6667, 0.0615], ["N", 0.8333, 0.1667, 0.0615], ["Ga", 0.0, 0.5, 0.0987], ["Ga", 0.1667, 0.8333, 0.0987], ["Ga", 0.0, 0.0, 0.0987], ["Ga", 0.1667, 0.3333, 0.0987], ["Ga", 0.3333, 0.6667, 0.0987], ["Ga", 0.3333, 0.1667, 0.0987], ["Ga", 0.5, 0.5, 0.0987], ["Ga", 0.6667, 0.8333, 0.0987], ["Ga", 0.5, 0.0, 0.0987], ["Ga", 0.6667, 0.3333, 0.0987], ["Ga", 0.8333, 0.6667, 0.0987], ["Ga", 0.8333, 0.1667, 0.0987], ["N", 0.1667, 0.6667, 0.1109], ["N", 0.3333, 1.0, 0.1109], ["N", 0.1667, 0.1667, 0.1109], ["N", 0.3333, 0.5, 0.1109], ["N", 0.5, 0.8333, 0.1109], ["N", 0.5, 0.3333, 0.1109], ["N", 0.6667, 0.6667, 0.1109], ["N", 0.8333, 1.0, 0.1109], ["N", 0.6667, 0.1667, 0.1109], ["N", 0.8333, 0.5, 0.1109], ["N", 0.0, 0.8333, 0.1109], ["N", 1.0, 0.3333, 0.1109], ["Ga", 0.1667, 0.6667, 0.1481], ["Ga", 0.3333, 1.0, 0.1481], ["Ga", 0.1667, 0.1667, 0.1481], ["Ga", 0.3333, 0.5, 0.1481], ["Ga", 0.5, 0.8333, 0.1481], ["Ga", 0.5, 0.3333, 0.1481], ["Ga", 0.6667, 0.6667, 0.1481], ["Ga", 0.8333, 1.0, 0.1481], ["Ga", 0.6667, 0.1667, 0.1481], ["Ga", 0.8333, 0.5, 0.1481], ["Ga", 0.0, 0.8333, 0.1481], ["Ga", 1.0, 0.3333, 0.1481], ["N", 0.0, 0.5, 0.1602], ["N", 0.1667, 0.8333, 0.1602], ["N", 0.0, 0.0, 0.1602], ["N", 0.1667, 0.3333, 0.1602], ["N", 0.3333, 0.6667, 0.1602], ["N", 0.3333, 0.1667, 0.1602], ["N", 0.5, 0.5, 0.1602], ["N", 0.6667, 0.8333, 0.1602], ["N", 0.5, 0.0, 0.1602], ["N", 0.6667, 0.3333, 0.1602], ["N", 0.8333, 0.6667, 0.1602], ["N", 0.8333, 0.1667, 0.1602], ["Ga", 0.0, 0.5, 0.1974], ["Ga", 0.1667, 0.8333, 0.1974], ["Ga", 0.0, 0.0, 0.1974], ["Ga", 0.1667, 0.3333, 0.1974], ["Ga", 0.3333, 0.6667, 0.1974], ["Ga", 0.3333, 0.1667, 0.1974], ["Ga", 0.5, 0.5, 0.1974], ["Ga", 0.6667, 0.8333, 0.1974], ["Ga", 0.5, 0.0, 0.1974], ["Ga", 0.6667, 0.3333, 0.1974], ["Ga", 0.8333, 0.6667, 0.1974], ["Ga", 0.8333, 0.1667, 0.1974], ["N", 0.1667, 0.6667, 0.2096], ["N", 0.3333, 1.0, 0.2096], ["N", 0.1667, 0.1667, 0.2096], ["N", 0.3333, 0.5, 0.2096], ["N", 0.5, 0.8333, 0.2096], ["N", 0.5, 0.3333, 0.2096], ["N", 0.6667, 0.6667, 0.2096], ["N", 0.8333, 1.0, 0.2096], ["N", 0.6667, 0.1667, 0.2096], ["N", 0.8333, 0.5, 0.2096], ["N", 0.0, 0.8333, 0.2096], ["N", 1.0, 0.3333, 0.2096], ["H", 0.3333, 1.0, 0.229], ["H", 0.1667, 0.1667, 0.229], ["H", 0.3333, 0.5, 0.229], ["H", 0.5, 0.8333, 0.229], ["H", 0.6667, 0.6667, 0.229], ["H", 0.6667, 0.1667, 0.229], ["H", 0.8333, 0.5, 0.229], ["H", 0.0, 0.8333, 0.229], ["H", 1.0, 0.3333, 0.229], ["O", 0.8416, 0.0223, 0.6104], ["Ba", 0.2778, 0.4485, 0.7986], ["Ba", 0.628, 0.9431, 0.9337], ["O", 0.3559, 0.8849, 0.9349], ["Ba", 0.9205, 0.0196, 0.8141], ["O", 0.5538, 0.5627, 0.5686], ["O", 0.5682, 0.5616, 0.82], ["O", 0.7808, 0.4345, 0.9079], ["O", 0.0108, 0.9262, 0.6326], ["Nb", 0.5851, 0.3548, 0.8987], ["O", 0.9264, 0.0766, 0.6673], ["O", 0.2976, 0.3842, 0.7525], ["O", 0.3826, 0.7473, 0.6221], ["O", 0.4219, 0.7138, 0.8956], ["Nb", 0.9521, 0.9313, 0.884], ["Ba", 0.246, 0.2616, 0.8703], ["O", 0.1058, 0.563, 0.7903], ["Ba", 0.228, 0.1454, 0.6653], ["O", 0.467, 0.5547, 0.7143], ["O", 0.1149, 0.2099, 0.7036], ["O", 0.7026, 0.0136, 0.7002], ["Ba", 0.8638, 0.6483, 0.754], ["O", 0.8947, 0.9993, 0.731], ["Ba", 0.5847, 0.5191, 0.6723], ["Nb", 0.4945, 0.4442, 0.7407], ["O", 0.2005, 0.0025, 0.8509], ["O", 0.8076, 0.1547, 0.9622], ["O", 0.3211, 0.5141, 0.8544], ["O", 0.5648, 0.2606, 0.6774], ["Ba", 0.651, 0.2324, 0.7227], ["O", 0.6724, 0.4944, 0.7231], ["Nb", 0.257, 0.5813, 0.8802], ["O", 0.8372, 0.872, 0.5563], ["O", 0.3919, 0.3044, 0.9094], ["O", 0.5879, 0.5415, 0.7703], ["Nb", 0.1993, 0.7214, 0.947], ["Ba", 0.6193, 0.8287, 0.7348], ["O", 0.6954, 0.7816, 0.6461], ["O", 0.8034, 0.8848, 0.9058], ["O", 0.5294, 0.1641, 0.9051], ["O", 0.312, 0.6556, 0.9639], ["Ba", 0.4047, 0.5051, 0.9365], ["Ba", 0.6039, 0.664, 0.8662], ["O", 0.4226, 0.0611, 0.811], ["Ba", 0.9344, 0.3569, 0.9299], ["O", 0.1393, 0.7726, 0.7423], ["Ba", 0.3317, 0.9128, 0.594], ["Ba", 0.3068, 0.8225, 0.7838], ["O", 0.3039, 0.2471, 0.8185], ["O", 0.4698, 0.7167, 0.782], ["O", 0.157, 0.3025, 0.5713], ["Nb", 0.2604, 0.062, 0.8183], ["Ba", 0.7698, 0.2134, 0.5917], ["O", 0.3383, 0.6908, 0.5685], ["Ba", 0.1728, 0.1078, 0.7429], ["Ba", 0.5938, 0.3508, 0.809], ["O", 0.6645, 0.7875, 0.9638], ["Ba", 0.1937, 0.4626, 0.7166], ["O", 0.1285, 0.9639, 0.7935], ["Ba", 0.4955, 0.8506, 0.6617], ["Ba", 0.4474, 0.3433, 0.5969], ["O", 0.616, 0.5465, 0.9099], ["Ba", 0.3105, 0.101, 0.9395], ["Nb", 0.2829, 0.8602, 0.7188], ["O", 0.1081, 0.9684, 0.9036], ["O", 0.8839, 0.7709, 0.8643], ["Nb", 0.6202, 0.7147, 0.7985], ["O", 0.2962, 0.7339, 0.6975], ["O", 0.8492, 0.4115, 0.8241], ["O", 0.0222, 0.5441, 0.9641], ["O", 0.0928, 0.8092, 0.5683], ["O", 0.5697, 0.0056, 0.5686], ["O", 0.4415, 0.9341, 0.7397], ["Ba", 0.9088, 0.5549, 0.8651], ["O", 0.3985, 0.1139, 0.6298], ["O", 0.3175, 0.1289, 0.5697], ["Nb", 0.5759, 0.217, 0.6438], ["O", 0.4472, 0.2566, 0.7427], ["O", 0.6623, 0.5078, 0.9768], ["O", 0.6487, 0.1012, 0.6387], ["O", 0.9796, 0.0801, 0.8639], ["Nb", 0.8611, 0.949, 0.6405], ["Ba", 0.8143, 0.679, 0.9371], ["O", 0.1384, 0.8347, 0.9653], ["O", 0.5898, 0.3841, 0.8641], ["O", 0.7882, 0.8103, 0.7804], ["O", 0.2641, 0.9979, 0.703], ["O", 0.6681, 0.3497, 0.5695], ["O", 0.3893, 0.3765, 0.6448], ["O", 0.9834, 0.263, 0.7963], ["O", 0.6867, 0.3779, 0.6246], ["O", 0.1628, 0.4192, 0.9001], ["O", 0.4912, 0.1686, 0.9771], ["Ba", 0.3169, 0.9195, 0.8849], ["O", 0.9154, 0.2815, 0.716], ["Nb", 0.9046, 0.1177, 0.7049], ["Ba", 0.58, 0.7852, 0.5921], ["Ba", 0.8418, 0.5889, 0.587], ["O", 0.1749, 0.6684, 0.8629], ["O", 0.8062, 0.3914, 0.7705], ["O", 0.6692, 0.8432, 0.8248], ["Nb", 0.9352, 0.402, 0.7946], ["Ba", 0.0689, 0.0355, 0.5861], ["Ba", 0.1963, 0.5133, 0.5995], ["O", 0.1227, 0.6506, 0.9159], ["O", 0.9792, 0.4747, 0.5715], ["O", 0.2853, 0.2973, 0.972]]}, "definitions": "The barrier for holes is the channel's valence edge less the insulator's, and that for electrons is the insulator's conduction edge less the channel's. By our own rule, the glass's valence edge passes over one filled level for every 20 anions, which in oxides usually puts it 0.2 to 0.7 eV under the highest, and with nitrogen can put it further. Its conduction edge passes over up to as many empty levels that are spread over fewer than ten atoms.", "run_times": ["r²SCAN and HSE06 on the channel's crystal (4 atoms): 11 s on 16 vCPUs (Intel Xeon).", "melt, quench and vibrations of the glass with PET-MAD, 6 runs (98 atoms): 2,192 to 2,291 s each on 4 vCPUs (AMD EPYC).", "r²SCAN relaxation of the glass in the DFT code, 6 runs (98 atoms): 448 to 1,599 s each on 16 vCPUs (AMD EPYC, Intel Xeon).", "levels of the glass in the DFT code, once with HSE06 and twice with dielectric-dependent PBE0, 6 runs (98 atoms): 342 to 1,246 s each on 16 vCPUs (AMD EPYC, Intel Xeon).", "melt and quench of the insulator on the channel with PET-MAD, 10 runs (275 atoms): 850 to 1,820 s each on 16 vCPUs (AMD EPYC, Intel Xeon).", "r²SCAN relaxation of the stack in the DFT code, 10 runs (365 atoms): 582 to 1,491 s each on 16 vCPUs (Intel Xeon)."]}